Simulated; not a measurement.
{"formula": "BaRuGe3", "space_group": "I4mm", "property": "optical response and colour of a metal", "method": {"name": "r²SCAN", "program": "dft", "known_error": "In our tests on 21 metals, its reflectance near 633 nm missed the measured one by 4 percentage points in the median, but by 19 to 28 in copper, TiN and AuAl₂, and in an earlier test by 38 in VN."}, "notes": ["The spectrum is that of independent particles, without local fields or spin–orbit coupling. The free electrons' damping isn't calculated, but taken as 0.1 eV. The transitions between bands are smeared by 0.1 eV, and their lifetimes, which would smooth peaks and dips, are left out.", "A reflectance is a flat surface's at normal incidence, and the colour is that of its mirror reflection in daylight. They and ε are means over polarisations. The film is free-standing and has that mean ε, and the sunlight is AM1.5G. The sphere is far smaller than the wavelength, and a value for a range is a mean over photon energy. The dip is the lowest clear local minimum from 390 to 750 nm, and its place is only rough.", "The lowest plasmon is taken as the first energy at which ε₁ rises through zero with an ε₂ under 2, or under 5 if that zero is sharp. The strongest peak of energy loss can lie far higher. Over 8 eV ε₁ often grazes zero, so the plasmon can be many eV wide, and another zero could have counted. Its energy hasn't been tested against measurement."], "structure": {"cell": {"a": 4.573, "c": 10.253}, "sites": [["Ba", "2a", 0, 0, 0], ["Ru", "2a", 0, 0, 0.3478], ["Ge", "2a", 0, 0, 0.5842], ["Ge", "4b", 0, 0.5, 0.2489]], "relaxed_in": "r²SCAN", "starting_structure": "a calculated one from the Alexandria database"}, "values": {"unscreened_plasma_energy_of_free_electrons_eV": 3.5, "polarisation_of_plasmon_and_onset": "none, as they are those of the mean ε", "lowest_plasmon_eV": 12.81, "interband_onset_eV": null, "reflectance_percent": {"450 nm": 38, "550 nm": 53, "633 nm": 63, "650 nm": 63}, "permittivity_at_633_nm": {"ε1": -8.3, "ε2": 16}, "dip_in_reflectance": {"wavelength_nm": 460, "reflectance_percent": 38}, "interband_ε2": {"0.5 eV": 55, "0.75 eV": 45, "1 eV": 40, "1.25 eV": 35, "1.5 eV": 34, "2 eV": 14, "3 eV": 12, "5 eV": 8.4}, "plasmonic_quality_−ε1/ε2_at_633_nm": 0.54, "colour_CIELAB": {"L*": 78, "a*": 3, "b*": 15, "C*": 15}, "sunlight_absorbed_by_an_opaque_piece_percent": 41, "daylight_through_a_10_nm_film_percent": 35, "width_of_hyperbolic_range_eV": 0.0, "absorption_of_a_small_sphere_in_water_um2_per_um3": {"400 to 700 nm": 20, "700 to 1350 nm": 4.4}, "mean_interband_ε2_from_800_to_2500_nm": 41}, "ground_state": {"method": "r²SCAN", "program": "dft", "energy_above_hull_meV_per_atom": 120, "magnetic_order": "none"}, "notes_on_the_results": {"notes": ["The mean ε₁ first rises through zero at 1.25 eV, but with an ε₂ of 35 that is too damped to count as a plasmon. The lowest zero that is sharp, or has little loss, is the plasmon at 12.81 eV.", "Up to 8 eV, the mean ε₂ of the transitions between bands has a local peak of 12 at 3.1 eV. It is already over 1 at 0.3 eV, the lowest energy that is looked at, so no onset is given. A clear window, in which it stays under 1 just above the plasmon, is looked for only where the plasmon lies under 5 eV.", "Between 0.5 and 5 eV, a small sphere of it in water absorbs with its most prominent peak at 2.48 eV, where its cross-section for each volume is 28 μm² per μm³ and ε is −2.8 + 7.6i for the polarisation that absorbs most. By 5 eV that cross-section has risen further, to 60. The sphere's plasmon needs ε₁ near −3.5 and a small ε₂.", "From 4.00 eV to 4.74 eV, ε₁ is negative for one polarisation and positive for another, and that is the widest of several such stretches. But to count as hyperbolic it has to be larger in size than ε₂ in both, and no such range is 0.05 eV wide. Within that stretch it comes nearest at 4.60 eV, where ε is −1.8 + 11i across c and 1.6 + 10i along c."]}, "run_times": {"this_property": ["r²SCAN single point with independent-particle optics (5 atoms, 600 k-points, 77 bands, k·p interpolation between the k-points): 89 s on 4 vCPUs (Intel Xeon)."]}}